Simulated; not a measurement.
{"formula": "NbI5", "space_group": "P-1", "property": "band gap", "method": {"name": "HSE06, without phonons or spin–orbit coupling, but for the values that name the coupling", "program": "dft", "known_error": ""}, "notes": ["HSE06's band edges were sought on its k-mesh, at points where the ground state's bands lie at or near their edges, and where its own levels pointed to a narrower gap. So a place that symmetry doesn't fix is usually taken from those bands, and is only rough.", "The change that spin–orbit coupling makes to the gap is from HSE06 made self-consistent with it.", "Coordinates of k are in the reciprocal axes of the conventional cell."], "structure": {"cell": {"a": 7.031, "b": 7.623, "c": 10.353, "alpha": 108.98, "beta": 90.95, "gamma": 116.28}, "sites": [["Nb", "2i", 0.1069, 0.2231, 0.2236], ["I", "2i", 0.0759, 0.8129, 0.558], ["I", "2i", 0.1272, 0.6113, 0.85], ["I", "2i", 0.2479, 0.1897, 0.9542], ["I", "2i", 0.3167, 0.0052, 0.2507], ["I", "2i", 0.4606, 0.592, 0.3369]], "relaxed_in": "r²SCAN+rVV10", "starting_structure": "a measured one from the Crystallography Open Database"}, "values": {"band_gap_eV": 1.3, "gap_type": "indirect", "valence_top_at": "Γ", "conduction_bottom_at": "near k = (0.33, 0.14, −0.34)", "least_direct_gap_eV": 1.41, "least_direct_gap_at": "Γ", "band_gap_with_spin_orbit_eV": 0.99, "least_direct_gap_with_spin_orbit_eV": 1.11}, "measured": ["Measured on NbI5 (phase not stated): band gap 1.0 eV."], "ground_state": {"method": "r²SCAN+rVV10", "program": "dft", "energy_above_hull_meV_per_atom": 0, "band_gap_eV": 0.87, "band_gap_with_spin_orbit_eV": 0.59, "magnetic_order": "none"}, "run_times": {"this_property": ["HSE06 single point with band energies (12 atoms, 40 k-points, bands at 8 k-points): 35 s on 32 vCPUs (AMD EPYC).", "HSE06 single point (12 atoms, 40 k-points): 2.3 min on 32 vCPUs (AMD EPYC).", "HSE06 single point with band energies (12 atoms, 12 k-points, bands at 1 k-point): 18 s on 16 vCPUs (AMD EPYC).", "HSE06+SOC single point with band energies (12 atoms, 12 k-points, bands at 1 k-point): 71 s on 32 vCPUs (Intel Xeon).", "Together these used 2.3 vCPU-hours."]}}